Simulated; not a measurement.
{"formula": "CoP2", "space_group": "P2_1/c", "property": "lattice thermal conductivity", "of": {"temperature_K": 300}, "method": {"name": "the phonons' Boltzmann equation with three-phonon, four-phonon and isotope scattering, and wave-like tunnelling between branches, on forces from r²SCAN", "program": "The DFT code, phono3py 4.13 and FourPhonon 1.3, with our own scripts for the force constants", "known_error": "In our test of r²SCAN near 300 K on 44 crystals that are bonded in three dimensions, it lay typically 13% above single crystals' measured values and 50% above polycrystals', and one in ten was off by a factor of 2."}, "notes": ["The conductivity is a mean over directions, for the perfect lattice as it is at 0 K, whether or not that survives to this temperature.", "The force constants were fitted to the forces in 118 randomly displaced supercells, with Born charges found by perturbation theory with r²SCAN.", "The strongest bonds set the cubic forces' share, which says little of a loosely held atom.", "The carriers' medians are weighted by the heat that each mode carries, and that of the free path needn't be the product of the other two. These medians follow whichever modes still carry the heat, so more scattering can raise them.", "Branches are counted from the lowest at each wavevector.", "The phonons' mesh has 729 wavevectors, and a listed mode's share of the heat is that of all its equivalent wavevectors together. The modes nearest Γ also stand for the longer waves that the mesh misses, so their shares, and those of the lowest frequencies, depend on the mesh.", "The grains' walls are taken to scatter every phonon. The values by axis within one grain have the bulk crystal's tunnelling.", "An element's sites are numbered in the order in which the structure lists them.", "Wavevectors q are in the reciprocal axes of the conventional cell."], "caution": "The crystal's structure or ground state is in some doubt; see the notes after the results.", "structure": {"cell": {"a": 5.519, "b": 5.523, "c": 5.586, "beta": 114.34}, "sites": [["Co", "4e", 0.2279, 0.0019, 0.2123], ["P", "4e", 0.1607, 0.1279, 0.8187], ["P", "4e", 0.3424, 0.6262, 0.1327]], "relaxed_in": "r²SCAN", "starting_structure": "a measured one from the Crystallography Open Database"}, "values": {"conductivity_W_per_m_K": 57, "conductivity_by_axis_W_per_m_K": {"a": 54, "b": 65, "c": 60}, "principal_conductivities_W_per_m_K": [45, 62, 65], "isotopically_pure_conductivity_W_per_m_K": 57, "conductivity_in_100_nm_grains_W_per_m_K": 29, "conductivity_by_axis_within_one_100_nm_grain_W_per_m_K": {"a": 27, "b": 34, "c": 30}, "frequency_below_which_heat_is_carried_in_100_nm_grains_cm-1": {"50%": 183, "90%": 287}, "percent_of_heat_by_the_lowest_three_branches_in_100_nm_grains": 50, "lattice_thermal_diffusivity_mm2_per_s": 22, "isochoric_heat_capacity_MJ_per_m3_K": 2.6, "heat_carriers": {"median_free_path_nm": 78, "median_speed_km_per_s": 4.3, "median_lifetime_ps": 20, "percent_of_heat_capacity_that_carries_half_the_heat": 3.6}, "frequency_below_which_heat_is_carried_cm-1": {"50%": 150, "90%": 264}, "percent_of_heat_by_frequency_cm-1": {"0 to 50": 7, "50 to 100": 21, "100 to 150": 21, "150 to 200": 22, "200 to 250": 16, "250 to 300": 8, "over 300": 4}, "percent_of_heat_by_branch": {"1": 24, "2": 19, "3": 21, "4": 6, "5": 5, "6": 4, "7 to 36": 20}, "modes_that_carry_the_most_heat": [{"branch": 3, "at": "q = (1/9, 0, −1/9)", "equivalent_wavevectors": 2, "frequency_cm-1": 64, "speed_km_per_s": 8.0, "lifetime_ps": 73, "percent_of_heat": 1.1}, {"branch": 3, "at": "q = (0, 0, 1/9)", "equivalent_wavevectors": 2, "frequency_cm-1": 63, "speed_km_per_s": 8.7, "lifetime_ps": 61, "percent_of_heat": 1.1}, {"branch": 3, "at": "q = (0, 1/9, 1/9)", "equivalent_wavevectors": 4, "frequency_cm-1": 83, "speed_km_per_s": 8.3, "lifetime_ps": 39, "percent_of_heat": 1.1}, {"branch": 3, "at": "q = (0, 1/9, 0)", "equivalent_wavevectors": 2, "frequency_cm-1": 62, "speed_km_per_s": 9.0, "lifetime_ps": 58, "percent_of_heat": 1.1}, {"branch": 1, "at": "q = (1/9, 0, 0)", "equivalent_wavevectors": 2, "frequency_cm-1": 28, "speed_km_per_s": 4.0, "lifetime_ps": 280, "percent_of_heat": 1.1}, {"branch": 3, "at": "q = (1/9, 1/9, −1/9)", "equivalent_wavevectors": 4, "frequency_cm-1": 90, "speed_km_per_s": 8.4, "lifetime_ps": 36, "percent_of_heat": 1.0}, {"branch": 3, "at": "q = (1/9, 1/9, 0)", "equivalent_wavevectors": 4, "frequency_cm-1": 81, "speed_km_per_s": 8.1, "lifetime_ps": 38, "percent_of_heat": 1.0}, {"branch": 3, "at": "q = (1/9, 0, 0)", "equivalent_wavevectors": 2, "frequency_cm-1": 62, "speed_km_per_s": 8.3, "lifetime_ps": 57, "percent_of_heat": 0.9}], "heat_capacity_weighted_anharmonic_linewidth_percent_of_frequency": 0.17, "cubic_forces_at_classical_thermal_displacements_percent_of_harmonic": 12, "four_phonon_percent_of_heat_carrying_phonons_scattering": 4, "tunnelling_percent_of_conductivity": 0}, "ground_state": {"method": "r²SCAN", "program": "dft", "energy_above_hull_meV_per_atom": 0, "magnetic_order": "none"}, "notes_on_the_results": {"notes": ["The direction of the lowest principal value lies 21° from the normal to b and c.", "The conductivity would be 5% higher without four-phonon scattering, and 1% lower in the relaxation-time approximation.", "Our own correction for the longest sound waves, which phono3py's mesh samples poorly, gives 8% of the conductivity.", "By the fitted force constants, the lowest optical mode at Γ is 164 cm⁻¹, moving the atoms mostly along a, with 59% of its kinetic energy on P (31% on P1 and 28% on P2) and 41% on Co; and the lowest mode of the waves that double the cell, at q = (1/2, 0, 0), is 95 cm⁻¹, moving the atoms mostly along c, with 54% of its kinetic energy on P (30% on P1 and 24% on P2) and 46% on Co.", "A separate calculation of its harmonic spectrum, by frozen waves, found no imaginary mode at its own wavevectors.", "The remaining notes are on the crystal's structure and ground state.", "Learned potentials relaxed some other structures of this formula and put them higher, and DFT didn't calculate them, so one may still be lower.", "At its size, the gap in r²SCAN is typically 20 to 40% too narrow, by our tests, and can be under half the real one."]}, "run_times": {"this_property": ["Drawing of randomly displaced supercells: 2 s on 4 vCPUs (AMD EPYC).", "r²SCAN single point, 108 runs: from 7 s (36 atoms, 18 k-points) to 35 s (60 atoms, 3×3×3 k-mesh) on 16 vCPUs (AMD EPYC), summing to 25 min.", "r²SCAN single point, 14 runs: from 15 s (36 atoms, 9 k-points) to 31 s (48 atoms, 9 k-points) on 4 vCPUs (AMD EPYC), summing to 5.6 min.", "r²SCAN DFPT permittivity and Born charges with their ground state (12 atoms, 252 k-points, further k-points of its own for the field's response): 63 s on 16 vCPUs (Intel Xeon).", "phono3py and FourPhonon, phonon Boltzmann transport with three-phonon scattering and randomly sampled four-phonon processes, after a fit of force constants to given forces (12 atoms, 729 three-phonon q-points): 7.0 min on 16 vCPUs (AMD EPYC).", "Together these used 9.3 vCPU-hours."]}}